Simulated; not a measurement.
{"formula": "C14H8Cl4N2OS", "space_group": "P-1", "property": "relaxed structure and formation energy", "method": {"name": "r²SCAN+rVV10", "program": "dft", "known_error": "On molecular and organic crystals with hydrogen in our tests, none with a Hubbard U, it put 14 formation energies 0.1 eV per atom below their measured enthalpies, and made volumes 5% too small, on average. Its competing phases and elements may have used any of our builds. Put on one zero, their energies agreed within 0.13 meV per atom in nine of ten, but about one magnetic run in fifty ended in another state."}, "notes": ["The hull is built from a list of measured and predicted phases of these elements, in the same method. Most of those were relaxed by a learned potential and then loosely by DFT, which in a few left the potential's cell as it was.", "The formation energy leaves out zero-point energy, which matters with so much hydrogen.", "The cohesive energy is relative to free atoms, and not to free molecules.", "An organic compound can lie far above the hull and still keep, since its bonds change only over high barriers.", "The groups are judged by their atoms' distances, and leave out bonds to metals.", "A label such as C1 counts that element's sites, in the structure's order.", "The formation energy is relative to graphite, H₂ molecules, O₂ molecules, N₂ molecules, orthorhombic S₈ and Cl₂ molecules.", "Our list of phases has no other structure of this formula, so none was compared."], "caution": "Some of these results are doubtful; see the notes after them.", "structure": {"cell": {"a": 6.864, "b": 9.583, "c": 12.029, "alpha": 94.46, "beta": 107.35, "gamma": 101.16}, "sites": [["C", "2i", 0.2, 0.0601, 0.1525], ["C", "2i", 0.2074, 0.3626, 0.9876], ["C", "2i", 0.2092, 0.2013, 0.1279], ["C", "2i", 0.2151, 0.0308, 0.2645], ["C", "2i", 0.2338, 0.3124, 0.2169], ["C", "2i", 0.2383, 0.141, 0.3549], ["C", "2i", 0.2474, 0.2814, 0.3293], ["C", "2i", 0.251, 0.1063, 0.4725], ["C", "2i", 0.2486, 0.7838, 0.6082], ["C", "2i", 0.2561, 0.7364, 0.715], ["C", "2i", 0.2619, 0.9319, 0.5967], ["C", "2i", 0.2788, 0.0249, 0.6981], ["C", "2i", 0.2807, 0.8353, 0.8148], ["C", "2i", 0.2901, 0.9786, 0.8064], ["H", "2i", 0.0808, 0.4069, 0.0029], ["H", "2i", 0.1807, 0.9751, 0.0826], ["H", "2i", 0.1909, 0.354, 0.8944], ["H", "2i", 0.2092, 0.9219, 0.2838], ["H", "2i", 0.244, 0.4223, 0.2001], ["H", "2i", 0.2668, 0.3674, 0.3985], ["H", "2i", 0.3051, 0.0532, 0.8826], ["H", "2i", 0.3586, 0.4323, 0.0396], ["O", "2i", 0.1925, 0.2198, 0.0156], ["N", "2i", 0.2446, 0.2154, 0.551], ["N", "2i", 0.2548, 0.9732, 0.4914], ["S", "2i", 0.2824, 0.2024, 0.684], ["Cl", "2i", 0.2242, 0.6674, 0.4875], ["Cl", "2i", 0.2319, 0.5579, 0.7268], ["Cl", "2i", 0.3015, 0.7768, 0.9484], ["Cl", "2i", 0.355, 0.6965, 0.2101]], "relaxed_in": "r²SCAN+rVV10", "before_relaxation": {"source": "a measured one from the Crystallography Open Database", "space_group": "P-1", "cell": {"a": 7.007, "b": 9.663, "c": 12.017, "alpha": 95.26, "beta": 106.74, "gamma": 101.23}, "sites": [["C", "2i", 0.2029, 0.0639, 0.1525], ["C", "2i", 0.2058, 0.3649, 0.9895], ["C", "2i", 0.2109, 0.2042, 0.1298], ["C", "2i", 0.2162, 0.0334, 0.2637], ["C", "2i", 0.2326, 0.3128, 0.2203], ["C", "2i", 0.2372, 0.1413, 0.3559], ["C", "2i", 0.2444, 0.2812, 0.332], ["C", "2i", 0.249, 0.1053, 0.4735], ["C", "2i", 0.251, 0.7854, 0.6064], ["C", "2i", 0.258, 0.7381, 0.7123], ["C", "2i", 0.2629, 0.9326, 0.5964], ["C", "2i", 0.277, 0.0226, 0.6984], ["C", "2i", 0.2795, 0.8349, 0.8128], ["C", "2i", 0.2876, 0.9768, 0.8066], ["H", "2i", 0.0938, 0.3994, 0.0033], ["H", "2i", 0.1886, 0.9912, 0.0923], ["H", "2i", 0.1981, 0.3641, 0.9084], ["H", "2i", 0.2111, 0.94, 0.278], ["H", "2i", 0.2392, 0.4063, 0.2059], ["H", "2i", 0.2574, 0.3539, 0.3919], ["H", "2i", 0.2997, 0.0407, 0.8724], ["H", "2i", 0.333, 0.4264, 0.0386], ["O", "2i", 0.1947, 0.2228, 0.0168], ["N", "2i", 0.2356, 0.2127, 0.5524], ["N", "2i", 0.2575, 0.9742, 0.4908], ["S", "2i", 0.2779, 0.2005, 0.6859], ["Cl", "2i", 0.2292, 0.67, 0.4842], ["Cl", "2i", 0.2359, 0.5597, 0.7221], ["Cl", "2i", 0.3001, 0.7763, 0.9462], ["Cl", "2i", 0.3775, 0.702, 0.2153]]}}, "values": {"formation_energy_eV_per_atom": -0.054, "energy_above_hull_meV_per_atom": 329, "cohesive_energy_eV_per_atom": 4.97, "band_gap_eV": 1.23, "gap_is_direct": false, "least_direct_gap_eV": 1.3, "density_g_per_cm3": 1.79, "volume_Å3_per_atom": 12.22, "magnetic_order": "none", "covalent_groups_of_non_metals_per_formula_unit": {"C14H8Cl3N2OS": 1}, "dimensions_of_bonding": 0, "is_polar": false, "nearest_neighbours_Å": {"C–H": 1.08, "C–N": 1.32, "C–O": 1.35, "C–C": 1.38, "N–S": 1.56, "C–Cl": 1.71, "S–Cl": 2.4}, "neighbours": {"C1, C4, C5, C7 and C14": "1 H at 1.08 Å and 2 C at 1.38 to 1.41 Å (C–C–C 119 to 121°)", "C2": "3 H at 1.09 Å and 1 O at 1.43 Å", "C3": "1 O at 1.35 Å and 2 C at 1.40 Å", "C6": "3 C (1 at 1.40, 1 at 1.41 and 1 at 1.46 Å)", "C8": "2 N at 1.32 and 1.37 Å and 1 C at 1.46 Å", "C9, C10 and C13": "2 C at 1.38 to 1.42 Å (120 to 121° apart) and 1 Cl at 1.71 to 1.72 Å", "C11": "1 N at 1.35 Å and 2 C at 1.41 and 1.42 Å", "C12": "2 C at 1.39 and 1.41 Å (123° apart) and 1 S at 1.72 Å", "H1, H2, H3, H4, H5, H6, H7 and H8": "1 C at 1.08 to 1.09 Å", "O": "2 C at 1.35 and 1.43 Å (118° apart)", "N1": "1 C at 1.37 Å and 1 S at 1.56 Å (C–N–S 122°)", "N2": "2 C at 1.32 and 1.35 Å (121° apart)", "S": "1 N at 1.56 Å, 1 C at 1.72 Å (N–S–C 107°) and 1 Cl at 2.40 Å", "Cl1, Cl2 and Cl3": "1 C at 1.71 to 1.72 Å", "Cl4": "1 S at 2.40 Å"}, "lowest_mixture_of_other_formulas": [{"formula": "C", "share_of_atoms": 0.439}, {"formula": "NH4Cl", "space_group": "P-43m", "share_of_atoms": 0.4, "formation_energy_eV_per_atom": -0.706, "structure_is_from": "the Materials Project"}, {"formula": "S2Cl2", "space_group": "Fdd2", "share_of_atoms": 0.067, "formation_energy_eV_per_atom": -0.269, "structure_is_from": "the Materials Project"}, {"formula": "CO2", "space_group": "Pa-3", "share_of_atoms": 0.05, "formation_energy_eV_per_atom": -1.384, "structure_is_from": "the Materials Project"}, {"formula": "C2Cl6", "space_group": "Pnma", "share_of_atoms": 0.044, "formation_energy_eV_per_atom": -0.301, "structure_is_from": "the Materials Project"}], "energy_above_that_mixture_meV_per_atom": 329}, "measured": ["Measured at 100 K: a = 7.007 Å, b = 9.663 Å, c = 12.017 Å, α = 95.26°, β = 106.74° and γ = 101.23° (Borys et al., Chemical science, 2021; COD 1565380). The relaxed volume is 2.9% smaller. In the measured cell, the relaxed fractional coordinates put every atom within 0.20 Å of its measured place."], "notes_on_the_results": {"notes": ["DFT reaches this structure both by itself and after a learned potential has taken the relaxation's first steps. No distortion of lower symmetry was looked for, except any that an order of spins or orbitals brings, so the crystal may be unstable against one.", "The strongest bonds, judged by their lengths, form separate C₁₄H₈ON₂SCl₄ groups, and the shortest contact between those is H–H at 2.27 Å. Between atoms other than H it is Cl–Cl at 3.23 Å.", "No moments survive from a start with parallel spins.", "The band gap is indirect, from the zone-boundary point k = (0, 0.5, −0.5) to the zone-boundary point k = (−0.5, 0.5, 0.5). The least direct gap lies at the zone-boundary point k = (−0.5, 0.5, 0.5). Here k is in the reciprocal axes of the conventional cell.", "In our tests on crystals of molecules, so narrow a gap in r²SCAN+rVV10 was typically 25 to 40% narrower than HSE06's, which may itself be too narrow."]}, "run_times": {"relaxation_and_ground_state": ["The learned potential PET-MAD, first guess at the structure, which DFT may not use (60 atoms): 35 s on 4 vCPUs (AMD EPYC).", "r²SCAN+rVV10 single point, 2 runs (60 atoms, spin-polarised): 30 s (12 k-points) and 33 s (18 k-points) on 16 vCPUs (Intel Xeon).", "r²SCAN+rVV10 relaxation, 5 runs (60 atoms): from 15 s (18 k-points, 2 steps) to 79 s (12 k-points, 17 steps) on 16 vCPUs (Intel Xeon), summing to 3.9 min.", "r²SCAN+rVV10 single point with band energies, 3 runs (60 atoms, 18 k-points): from 18 s (bands at 15 k-points) to 26 s (bands at 30 k-points) on 16 vCPUs, summing to 67 s.", "Together these used 99 vCPU-minutes."]}}